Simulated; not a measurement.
{"formula": "BaZn2Sn2O7", "space_group": "I4/mmm", "property": "Mössbauer parameters", "of": {"nucleus": "119Sn"}, "method": {"name": "r²SCAN", "program": "dft", "known_error": "In our tests its isomer shifts missed 27 measured ones by 0.12 mm/s on average, and its splittings were typically a quarter off, and too large for tin(II)."}, "notes": ["The parameters are for atoms at rest. Velocities are for the γ ray of 23.87 keV. The splitting has the sign of eQVzz, for the excited level's tabulated quadrupole moment Q of −132 mb (Stone, IAEA, INDC(NDS)-0833, 2021).", "The isomer shift is against CaSnO₃ or SnO₂, from the density at the nucleus by a straight line that is fitted to the measured shifts of 27 sites. How well it ranks similar crystals hasn't been tested.", "Spin–orbit coupling is left out, which can move the gradients at and beside Sn. In our tests it moved some heavy elements' by next to nothing, and Bi's in Bi₂Se₃ by over half.", "The remaining notes are on the crystal's structure and ground state.", "The gap of an oxide of Zn, Cd, In or tetravalent Sn in r²SCAN is often half the real one."], "structure": {"cell": {"a": 4.156, "c": 17.29}, "sites": [["Ba", "2a", 0, 0, 0], ["Zn", "4d", 0, 0.5, 0.25], ["Sn", "4e", 0, 0, 0.3831], ["O", "2b", 0, 0, 0.5], ["O", "4e", 0, 0, 0.2649], ["O", "8g", 0, 0.5, 0.1212]], "relaxed_in": "r²SCAN", "starting_structure": "a calculated one from the Alexandria database"}, "values": {"sites": {"Sn": {"isomer_shift_mm_per_s": 0.07, "quadrupole_splitting_mm_per_s": 0.35, "Vzz_1e21_V_per_m2": -4.28, "asymmetry": 0, "Vzz_axis": "along c (towards a neighbouring O)"}}}, "ground_state": {"method": "r²SCAN", "program": "dft", "energy_above_hull_meV_per_atom": 75, "magnetic_order": "none"}, "notes_on_the_results": {"notes": ["By Löwdin's projections, Sn's valence shell holds 0.79 s and 1.54 p electrons, of which the p orbital along the axis of Vzz holds 0.52 electrons, and the two across it 0.51 each on average. These counts move charge from anions to cations, so they compare only between sites with like neighbours, and to about 0.03 electron. In our tests an imbalance of under 0.2 electron followed the gradient poorly. In a few test crystals an s electron was worth about +3.6 mm/s of shift, and a p electron −0.4."]}, "run_times": {"this_property": ["r²SCAN single point with electric field gradients (12 atoms, 243 k-points): 8 s on 4 vCPUs (AMD EPYC).", "r²SCAN single point (12 atoms, 243 k-points): 10 s on 4 vCPUs (AMD EPYC).", "Together these used 72 vCPU-seconds."]}}